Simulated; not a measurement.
{"step": "Ir(C2H4)2(acac)* → Ir(C2H4)(acac)* + C2H4*", "covered_by": "acac*, 4 in the cell, or 2.5 a nm²", "abbreviations": {"acac": "acetylacetonate, C5H7O2"}, "face": "Ir(111)", "about": "Part of a network of reactions for the thermal atomic layer deposition of Ir on itself. The slab was cut from the crystal at rev-vdW-DF2's lattice (a = 3.859 Å), and is 11.1 Å thick, with its lowest 67% of atoms held. In rev-vdW-DF2's tests of this slab with Cl, CO and an adatom, a finer k-mesh than the energies' moved an energy of adsorption by up to 0.02 eV (1.0%), a wider cell (where the site was the same) by 0.05 eV (2.3%), and more held layers by 0.06 eV (2.9%), where the percentages are of those energies' mean size.", "method": "Plane-wave PAW DFT in our DFT code. rev-vdW-DF2 made the structures and vibrations, from starts that learned potentials proposed, and r²SCAN+rVV10, optB88-vdW and RPBE are single points on those structures. optB88-vdW is close kin to rev-vdW-DF2, so their agreement shows little. RPBE has no dispersion, so it binds large fragments too weakly, to the slab and to each other. A star marks what is adsorbed. Energies are electronic, with no zero-point energy unless they say so. PET-MAD ran with D3 dispersion. The slab is Ir150, with its lowest 100 atoms held, in a cell of 1.61 nm² by 32.5 Å, with a dipole correction. Its k-mesh is 2×2 shifted for structures and 3×3 shifted for energies, which are extrapolated from a Gaussian smearing of 0.2 eV. Each energy had a search for lower electronic states. rev-vdW-DF2's also tested for a magnet, and the other methods have spin only where it found one. In a bond or a structure the slab's atoms are marked (s) and the layer's (l), and z is from the slab's highest atom under the layer alone. Atoms count as bonded within 1.22 times the sum of their covalent radii plus 0.1 Å, and hollows of different stacking aren't told apart. Wavenumbers are with the slab held still, so by the reduced mass the stretch of a bond to one of its atoms is too low, by up to about half where that atom is much the lighter. The layer is held still too, so the stretch of a heavy atom's bond to one of its light atoms can be several times too low. The layer's copies are spectators, and whatever the equation names is added to them. Every structure has that same count, which stay whole on the slab but are arranged anew, and its energy is taken against the layer alone, as its own search arranged it, which needn't be the lowest way. What is added can squeeze the spectators into the rest of a small cell, which can cost more than on a wide face at this coverage. Only a metal atom that is added, bare or in a complex, may bond to spectators, and not if one of its ligands is their like. Any other bond to one counts as another species, and so as another step. Whether such a layer would form, or last at a process's temperature, isn't tested here. Each reactant and product is at its lowest found, in a cell of its own with the whole layer. But Ir(C2H4)2(acac)* was sought by landing the free molecule, so a lower form may lie behind a barrier. A path may pass through such a form, and the values still count from the given one.", "the_layer_alone_in_rev-vdW-DF2": {"copies_by_their_bonds": {"C to 1 Ir (×2); O to 1 Ir (×2)": 3, "C to 1 Ir; O to 1 Ir (×2)": 1}}, "search": "The learned potential PET-MAD began 32 scans, tried tops in 96 further arrangements of the spectators, and refined the lowest. Another search began from a low pose of Ir(C2H4)2(acac)* that DFT had relaxed. DFT tried only the lowest few paths, and a lower one may exist. Moves between sites, of the spectators too, are taken to be faster than the step.", "known_errors": ["Against 15 barriers of small molecules on Ru, Rh, Ir and NiAl, derived from measurements (three are those of functionals that match molecular beams, one of them RPBE), the mean absolute error was 0.41 eV (46% of the mean size) in rev-vdW-DF2, 0.50 (55%) in r²SCAN+rVV10, 0.35 (39%) in optB88-vdW and 0.16 (18%) in RPBE. On average rev-vdW-DF2 put the 7 from the gas 0.56 eV (77%) too low, the 5 splittings on the surface 0.29 eV (31%) too low and the 3 recombinations 0.28 eV (22%) too high. In rev-vdW-DF2, 29 differences between them of over 0.2 eV (0.87 on average) were 58% off, and 86% had the right sign. So rev-vdW-DF2 missed our pass mark (0.2 eV and 25%, with differences under 50% off and 85% right in sign). RPBE met it. Trends between faces are barely tested. No measured case had a halogen, a precursor or a large ligand, or was on Mo or a silicide.", "In all 26 whole reactions that were checked against tabulated enthalpies (of metal halides, carbonyls and RuO₄), all four methods put the way from the gaseous precursor to the film too far uphill, by a mean 1.6 to 1.9 eV a molecule (47% to 57% of the mean size). Their spread doesn't show this error, and how it's shared among the steps is unknown.", "That check is of clean faces. Among spectators only two values were checked, water's binding among O on Ru and CO's barrier to burning among O on Rh (with 0.44 of a layer, against the measured 0.5), and the mean absolute error was 0.18 eV (20% of the mean size) in rev-vdW-DF2, 0.33 (37%) in r²SCAN+rVV10, 0.18 (21%) in optB88-vdW and 0.27 (30%) in RPBE. These are too few for a pass.", "A lower arrangement may exist. A fragment that is no step's reactant has seldom had such a start.", "Of 161 random states and tops on covered faces, a search twice as long from another seed found one lower by over 0.1 eV for 29 (18%), by 1.12 eV at most, and only a higher one for 25. It found one for 1 of the 2 that had none.", "In 14 random cases with no spin in the narrower cells, VASP's r²SCAN+rVV10 gave the saddles' heights over their two ends within 0.008 eV of this program's on average (1.0% of their mean size), and 0.04 eV at worst."], "outcome": "The top is a saddle that was converged on DFT's forces, with a negative curvature along its mode. DFT relaxations from its two sides gave the structures before and after it. Those could stop at 0.05 eV/Å, so either may be a shelf and no true minimum.", "top_above_the_reactants_eV": {"covered": {"rev-vdW-DF2": 1.68, "r²SCAN+rVV10": 1.27, "optB88-vdW": 1.64, "RPBE": 4.51, "range": "3.24 eV, 142% of their mean size (0.41 eV without RPBE)"}, "clean": {"rev-vdW-DF2": 0.41, "r²SCAN+rVV10": 0.39, "optB88-vdW": 0.46, "RPBE": 0.54}}, "top_above_the_free_molecule_eV": {"covered": {"rev-vdW-DF2": 0.78, "r²SCAN+rVV10": 0.17, "optB88-vdW": 0.47, "RPBE": 5.04, "range": "4.87 eV, 302% of their mean size (0.61 eV without RPBE)", "signs": "agree"}, "clean": {"rev-vdW-DF2": -2.07, "r²SCAN+rVV10": -2.67, "optB88-vdW": -2.02, "RPBE": 0.87}}, "rise_of_the_top_from_the_clean_face_eV": {"rev-vdW-DF2": 2.85, "r²SCAN+rVV10": 2.84, "optB88-vdW": 2.49, "RPBE": 4.18, "range": "1.69 eV, 55% of their mean size (0.36 eV without RPBE)", "signs": "agree"}, "rates": {"about": "By transition-state theory, at kT/h over the highest in free energy of the top and the two sides, with no tunnelling, diffusion or count of equivalent paths. Where two fragments meet, a constant is per site, and is to be multiplied by both coverages. The adsorbate's atoms vibrate harmonically on a rigid slab, with imaginary modes and those under 50 cm⁻¹ raised to that, which understates the entropy of what is loosely bound. They leave out the layer's own vibrations and the entropy of its arrangements. The products apart have no energy here, so no rise to them is counted.", "°C": [200, 300, 400], "forward": {"rev-vdW-DF2_zero_point_change_to_the_top_eV": -0.05, "rev-vdW-DF2_prefactor_over_the_top_at_300_°C_per_s": "2.9e+10", "log10_rate_constant_per_s": {"rev-vdW-DF2": [-6.9, -3.8, -1.7], "r²SCAN+rVV10": [-2.5, -0.2, 1.4], "optB88-vdW": [-6.4, -3.5, -1.4], "RPBE": [-37.0, -28.7, -22.9], "range": [34.5, 28.5, 24.3], "range_without_RPBE": [4.4, 3.6, 3.1]}}, "from_the_gas": {"about": "Of an ideal gas that is trapped at every collision, and then either leaves or takes this step, on 15 sites a nm². It assumes a free way to where the path begins, which may be a ready hole in the layer, so the real chance may be orders of magnitude lower.", "collisions_per_site_and_s_at_10_Pa": [4300.0, 3900.0, 3600.0], "log10_chance_per_collision_if_the_way_in_is_free": {"rev-vdW-DF2": [-16.2, -14.6, -13.5], "r²SCAN+rVV10": [-9.7, -9.3, -9.0], "optB88-vdW": [-12.9, -11.9, -11.2], "RPBE": [-61.6, -52.1, -45.5], "range": [51.9, 42.8, 36.5], "range_without_RPBE": [6.5, 5.3, 4.5]}}}, "in_rev-vdW-DF2": {"apart": {"Ir(C2H4)2(acac)*": "it lies clear of the slab"}, "along_the_path": {"before": {"eV_against_the_top_on_the_structures_mesh": -0.65, "parting_Ir1–C5_Å": 2.12, "bonded": "Ir to 2 Ir; C to 1 Ir (×2); O to 1 Ir"}, "top": {"eV_against_the_top_on_the_structures_mesh": 0.0, "parting_Ir1–C5_Å": 2.94, "bonded": "Ir to 2 Ir; C to 1 Ir (×2); O to 1 Ir"}, "after": {"eV_against_the_top_on_the_structures_mesh": -0.62, "parting_Ir1–C5_Å": 5.72, "bonded": "Ir to 3 Ir; C to 1 Ir (×2); O to 1 Ir"}}, "at_the_top": {"bonds_to_the_slab_Å": {"Ir1–Ir(s)": [2.62, 2.82], "C18–Ir(s)": [2.2], "O19–Ir(s)": [2.04], "C20–Ir(s)": [2.15]}, "own_bonds_Å": {"C2–C5": 1.34, "Ir1–C8": 2.1, "Ir1–C11": 2.08, "C8–C11": 1.41, "C14–C18": 1.51, "Ir1–O19": 2.14, "C18–O19": 1.44, "C18–C20": 1.5, "C20–C22": 1.44, "C22–C23": 1.51, "Ir1–O27": 2.16, "C22–O27": 1.27}, "bader_charge_e": -0.34, "bader_charges_e": {"Ir1": 0.59, "C2": -0.05, "C5": -0.08, "C8": -0.14, "C11": -0.09, "C14": 0.02, "C18": 0.37, "O19": -0.95, "C20": -0.1, "C22": 0.79, "C23": -0.01, "O27": -1.09}, "work_function_eV": {"the_layer_alone": 3.68, "with_it": 3.1}, "wavenumbers_cm-1": "82i 69 81 91 106 109 122 135 148 151 168 181 196 219 224 236 247 268 278 308 332 340 398 436 466 477 528 537 561 622 670 756 775 793 833 857 876 917 938 940 952 965 978 994 1013 1019 1029 1072 1161 1176 1184 1213 1217 1329 1331 1334 1350 1365 1399 1408 1415 1422 1437 1441 1484 1610 2702 2905 2909 2935 2990 2998 3009 3013 3030 3049 3099 3124 3161 3163 3183", "to_the_nearest_spectators_Å": ["H9–O(l) 1.88", "H12–H(l) 1.92", "H6–O(l) 2.37"], "structure_Å": "Ir1 0.00 0.00 2.27; C2 -0.74 -2.05 4.61; H3 -1.14 -1.58 5.51; H4 -1.44 -2.52 3.92; C5 0.57 -2.03 4.32; H6 0.97 -2.50 3.42; H7 1.27 -1.56 5.01; C8 1.98 0.64 2.59; H9 2.69 -0.18 2.67; H10 2.31 1.48 1.93; C11 1.16 1.00 3.68; H12 0.81 2.02 3.78; H13 1.22 0.44 4.63; C14 -3.73 -1.39 3.16; H15 -4.79 -1.12 3.24; H16 -3.65 -2.48 3.07; H17 -3.20 -1.04 4.07; C18 -3.15 -0.71 1.95; O19 -1.77 -1.11 1.85; C20 -3.31 0.78 1.97; H21 -4.37 1.05 2.08; C22 -2.51 1.62 2.82; C23 -3.03 2.98 3.21; H24 -3.12 3.03 4.31; H25 -4.00 3.19 2.74; H26 -2.32 3.75 2.88; O27 -1.38 1.30 3.31; Ir(s) 1.23 -1.13 0.01; Ir(s) -0.10 1.20 -0.05; Ir(s) -4.09 -1.14 0.01; Ir(s) -1.45 -1.20 -0.17; Ir(s) -2.84 1.28 -0.07; O(l) 4.00 -1.35 2.01; H(l) -0.37 3.46 4.23; O(l) -0.36 -3.93 2.08"}}, "notes": ["Ir(C2H4)2(acac)* is bound differently on the clean face (Ir to 3 Ir; C to 1 Ir (×2); O to 1 Ir), so the two faces' values are of unlike states.", "On the clean face, the reactants are still whole on both sides of the saddle, so it only changes how they're bound.", "The two faces' tops are bound in unlike ways, so their difference includes a change of path.", "In RPBE the reactant lies above the free molecule at this structure, so barriers and rates from that state mean little there."], "doubts": ["Some of these results are doubtful; see the notes after them."], "notes_on_the_results": {"doubts": ["On PET-MAD 23 of 112 starts of Ir(C2H4)2(acac)* on the clean face broke up, so it may split as it lands. Its state is only the lowest that stayed whole."]}, "run_times": ["a search for a fragment's layers with the learned potential PET-MAD (276 atoms): 7,503 s on 16 vCPUs (AMD EPYC).", "anneals by molecular dynamics, and relaxations with a learned potential, and not DFT (206 atoms): 128 s on one shared H100.", "relaxations with a learned potential, and not DFT (206 atoms): 2 s on one shared H100.", "rev-vdW-DF2 relaxation of a slab in our DFT code, 4 runs (206 atoms): 404 to 790 s each on 16 vCPUs (AMD EPYC, Intel Xeon).", "rev-vdW-DF2 single point on a slab in our DFT code, with a search for lower electronic states (206 atoms): 958 s on 32 vCPUs (AMD EPYC).", "a search for a fragment's poses with the learned potential PET-MAD (177 atoms): 3,212 s on 16 vCPUs (AMD EPYC).", "a search for a step's saddles with the learned potential PET-MAD, 3 runs (177 to 233 atoms): 5,527 to 15,220 s each on 16 vCPUs (AMD EPYC, Intel Xeon).", "a search for a fragment's poses among spectators with the learned potential PET-MAD (233 atoms): 3,795 s on 16 vCPUs (Intel Xeon).", "rev-vdW-DF2 search for a saddle and its ends in our DFT code, with the learned potential PET-MAD choosing the steps, 2 runs (233 atoms): 1,811 to 1,834 s each on 32 vCPUs (AMD EPYC, Intel Xeon).", "r²SCAN+rVV10 single point on a slab in our DFT code, with a search for lower electronic states, 2 runs (206 to 233 atoms): 418 to 871 s each on 32 vCPUs (AMD EPYC, Intel Xeon).", "optB88-vdW single point on a slab in our DFT code, with a search for lower electronic states, 2 runs (206 to 233 atoms): 156 to 260 s each on 32 vCPUs (AMD EPYC, Intel Xeon).", "RPBE single point on a slab in our DFT code, with a search for lower electronic states, 2 runs (206 to 233 atoms): 145 to 152 s each on 32 vCPUs (AMD EPYC).", "rev-vdW-DF2 single point on a slab in our DFT code, with a search for lower electronic states (206 atoms): 108 s on 16 vCPUs (AMD EPYC).", "a run of our DFT code that needed more memory (233 atoms): 863 s on 32 vCPUs (AMD EPYC).", "rev-vdW-DF2 single point on a slab in our DFT code, with a search for lower electronic states (233 atoms): 854 s on 60 vCPUs (AMD EPYC).", "rev-vdW-DF2 force constants of an adsorbate by finite differences in our DFT code, 5 runs (233 atoms): 1,928 to 4,238 s each on 16 vCPUs (AMD EPYC, Intel Xeon)."]}